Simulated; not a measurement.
{"formula": "LaZnGe", "space_group": "P6_3/mmc", "property": "plasma frequency and Fermi velocity", "method": {"name": "r²SCAN", "program": "The DFT code and BoltzTraP2 26.3.1", "known_error": "In our tests on 28 metals, its plasma frequencies missed the measured ones by 13% in the median and were mostly too high, most of all in the magnets Fe and FeSn, at 1.7 and 2.6 times the measured."}, "notes": ["BoltzTraP2 interpolated the bands from 2648 irreducible k-points. The sums over the Fermi surface are at 300 K, without spin–orbit coupling. The plasma frequency is Drude's, unscreened. All electrons are taken to have one mean free path λ, which isn't calculated. Correlations that make electrons heavier are left out."], "structure": {"cell": {"a": 4.312, "c": 17.263}, "sites": [["La", "2a", 0, 0, 0], ["La", "2b", 0, 0, 0.25], ["Zn", "4f", "1/3", "2/3", 0.1412], ["Ge", "4f", "1/3", "2/3", 0.6164]], "relaxed_in": "r²SCAN", "starting_structure": "a calculated one from the Alexandria database"}, "values": {"plasma_frequency_eV": 1.97, "rms_fermi_velocity_1e5_m_per_s": 3.23, "resistivity_times_mean_free_path_1e-16_ohm_m2": 44.6, "lowest_plasma_frequency_eV": 1.51, "highest_plasma_frequency_eV": 2.16, "resistivity_times_mean_free_path_along_best_axis_1e-16_ohm_m2": 35.7, "resistivity_times_mean_free_path_along_worst_axis_1e-16_ohm_m2": 88.5}, "ground_state": {"method": "r²SCAN", "program": "dft", "energy_above_hull_meV_per_atom": 0, "magnetic_order": "none"}, "notes_on_the_results": {"notes": ["The plasma frequency is 2.16 eV in the ab plane and 1.51 along c, with a root mean square of 1.97. On their own k-mesh, these sums have 0.33 states per eV and atom at the Fermi level.", "The resistivity times λ is 35.7 × 10⁻¹⁶ Ω m² in the ab plane and 88.5 along c, with a harmonic mean of 44.6."]}, "run_times": {"this_property": ["r²SCAN single point with band energies (12 atoms, 243 k-points, bands at 32 k-points): 23 s on 4 vCPUs (AMD EPYC).", "r²SCAN single point with band energies, 11 runs (12 atoms, 243 k-points): from 12 s (bands at 81 k-points) to 58 s (bands at 1,324 k-points) on 16 vCPUs (AMD EPYC), summing to 5.3 min.", "BoltzTraP2, band interpolation and Boltzmann transport, 6 runs (12 atoms, 8 bands): from 3 s (192 irreducible k-points) to 58 s (2,648 irreducible k-points) on 4 vCPUs (AMD EPYC), summing to 86 s.", "Together these used 92 vCPU-minutes."]}}